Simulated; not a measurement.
{"formula": "Pd2ZrSe3", "space_group": "P2_1/m", "property": "optical response and colour of a metal", "method": {"name": "r²SCAN+rVV10", "program": "dft", "known_error": "In our tests on 21 metals, its reflectance near 633 nm missed the measured one by 4 percentage points in the median, but by 19 to 28 in copper, TiN and AuAl₂, and in an earlier test by 38 in VN."}, "notes": ["The spectrum is that of independent particles, without local fields or spin–orbit coupling. The free electrons' damping isn't calculated, but taken as 0.1 eV. The transitions between bands are smeared by 0.1 eV, and their lifetimes, which would smooth peaks and dips, are left out.", "A reflectance is a flat surface's at normal incidence, and the colour is that of its mirror reflection in daylight. They and ε are means over polarisations. The film is free-standing and has that mean ε, and the sunlight is AM1.5G. The sphere is far smaller than the wavelength, and a value for a range is a mean over photon energy. The dip is the lowest clear local minimum from 390 to 750 nm, and its place is only rough.", "Local fields would change ε most for light polarised perpendicular to its layers.", "The lowest plasmon is taken as the first energy at which ε₁ rises through zero with an ε₂ under 2, or under 5 if that zero is sharp. The strongest peak of energy loss can lie far higher. Over 8 eV ε₁ often grazes zero, so the plasmon can be many eV wide, and another zero could have counted. Its energy hasn't been tested against measurement."], "values": {"unscreened_plasma_energy_of_free_electrons_eV": 2.58, "least_unscreened_plasma_energy_over_polarisations_eV": 1.36, "polarisation_of_plasmon_and_onset": "in the direction in which the crystal conducts best", "lowest_plasmon_eV": 18.29, "interband_onset_eV": null, "reflectance_percent": {"450 nm": 36, "550 nm": 31, "633 nm": 27, "650 nm": 27}, "permittivity_at_633_nm": {"ε1": 6.6, "ε2": 5.3}, "dip_in_reflectance": {"wavelength_nm": 740, "reflectance_percent": 24}, "interband_ε2": {"0.5 eV": 33, "0.75 eV": 17, "1 eV": 9.9, "1.25 eV": 7.1, "1.5 eV": 5.3, "2 eV": 5.1, "3 eV": 11, "5 eV": 6.4}, "colour_CIELAB": {"L*": 62, "a*": -2, "b*": -8, "C*": 8}, "sunlight_absorbed_by_an_opaque_piece_percent": 62, "daylight_through_a_10_nm_film_percent": 50, "width_of_hyperbolic_range_eV": 0.0, "absorption_of_a_small_sphere_in_water_um2_per_um3": {"400 to 700 nm": 10, "700 to 1350 nm": 12}, "mean_interband_ε2_from_800_to_2500_nm": 13}, "structure": {"cell": {"a": 6.89, "b": 3.859, "c": 9.899, "beta": 96}, "sites": [["Pd", "2e", 0.0796, 0.25, 0.4179], ["Pd", "2e", 0.5856, 0.25, 0.085], ["Zr", "2e", 0.2124, 0.25, 0.7073], ["Se", "2e", 0.5754, 0.25, 0.8203], ["Se", "2e", 0.7094, 0.25, 0.4867], ["Se", "2e", 0.9616, 0.25, 0.1621]], "relaxed_in": "r²SCAN+rVV10", "starting_structure": "a calculated one from the Alexandria database"}, "ground_state": {"method": "r²SCAN+rVV10", "program": "dft", "energy_above_hull_meV_per_atom": 149, "magnetic_order": "none"}, "notes_on_the_results": {"notes": ["The free electrons' plasma energy is 2.58 eV (3.7 along b, 2.1 perpendicular to the bc plane and 1.4 along c). The plasmon is given for light polarised in the direction in which the crystal conducts best. That polarisation's ε₁ first rises through zero at 1.60 eV, but with an ε₂ of 3.9 that is too damped to count as a plasmon. With such a loss a zero counts only if its width is under a fifth of its energy, and this one's width is 0.35 eV. The lowest zero that is sharp, or has little loss, is the plasmon at 18.29 eV.", "Up to 8 eV, the mean ε₂ of the transitions between bands has a local peak of 11 at 3.0 eV. For light polarised in the direction in which the crystal conducts best, the ε₂ of the transitions between bands is already over 1 at 0.3 eV, the lowest energy that is looked at, so no onset is given. A clear window, in which it stays under 1 just above the plasmon, is looked for only where the plasmon lies under 5 eV.", "At 633 nm, depending on the polarisation, the reflectance runs from 23 to 30%, a contrast of 7 points.", "Between 0.5 and 5 eV, a small sphere of it in water absorbs with its most prominent peak at 1.50 eV, where its cross-section for each volume is 16 μm² per μm³ and ε is −2.2 + 4.8i for the polarisation that absorbs most. By 5 eV that cross-section has risen further, to 53. The sphere's plasmon needs ε₁ near −3.5 and a small ε₂.", "From 3.62 eV to 5.46 eV, ε₁ is negative for one polarisation and positive for another, and that is the widest of several such stretches. But to count as hyperbolic it has to be larger in size than ε₂ in both, and no such range is 0.05 eV wide. Within that stretch it comes nearest at 3.92 eV, where ε is −3.2 + 9.9i at 43° from c and 4.9 + 6.0i at 37° from a."]}, "run_times": {"this_property": ["r²SCAN+rVV10 single point with independent-particle optics (12 atoms, 240 k-points, 120-point k-mesh for the optics, 203 bands, k·p interpolation between the k-points): 88 s on 16 vCPUs (Intel Xeon)."]}}